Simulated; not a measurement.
{"formula": "Y2Ru2Zn15", "space_group": "R-3m", "property": "optical response and colour of a metal", "method": {"name": "r²SCAN", "program": "dft", "known_error": "In our tests on 21 metals, its reflectance near 633 nm missed the measured one by 4 percentage points in the median, but by 19 to 28 in copper, TiN and AuAl₂, and in an earlier test by 38 in VN."}, "notes": ["The spectrum is that of independent particles, without local fields or spin–orbit coupling. The free electrons' damping isn't calculated, but taken as 0.1 eV. The transitions between bands are smeared by 0.1 eV, and their lifetimes, which would smooth peaks and dips, are left out.", "A reflectance is a flat surface's at normal incidence, and the colour is that of its mirror reflection in daylight. They and ε are means over polarisations. The film is free-standing and has that mean ε, and the sunlight is AM1.5G. The sphere is far smaller than the wavelength, and a value for a range is a mean over photon energy.", "The lowest plasmon is taken as the first energy at which ε₁ rises through zero with an ε₂ under 2, or under 5 if that zero is sharp. The strongest peak of energy loss can lie far higher. Over 8 eV ε₁ often grazes zero, so the plasmon can be many eV wide, and another zero could have counted. Its energy hasn't been tested against measurement."], "values": {"unscreened_plasma_energy_of_free_electrons_eV": 2.74, "least_unscreened_plasma_energy_over_polarisations_eV": 2.46, "polarisation_of_plasmon_and_onset": "along c", "lowest_plasmon_eV": 14.09, "interband_onset_eV": null, "reflectance_percent": {"450 nm": 56, "550 nm": 64, "633 nm": 64, "650 nm": 64}, "permittivity_at_633_nm": {"ε1": -8.5, "ε2": 25}, "interband_ε2": {"0.5 eV": 116, "0.75 eV": 83, "1 eV": 58, "1.25 eV": 43, "1.5 eV": 32, "2 eV": 25, "3 eV": 12, "5 eV": 9.1}, "plasmonic_quality_−ε1/ε2_at_633_nm": 0.34, "colour_CIELAB": {"L*": 84, "a*": -1, "b*": 7, "C*": 7}, "sunlight_absorbed_by_an_opaque_piece_percent": 34, "daylight_through_a_10_nm_film_percent": 21, "width_of_hyperbolic_range_eV": 0.0, "absorption_of_a_small_sphere_in_water_um2_per_um3": {"400 to 700 nm": 16, "700 to 1350 nm": 3.7}, "mean_interband_ε2_from_800_to_2500_nm": 63}, "structure": {"cell": {"a": 8.876, "c": 12.792}, "sites": [["Y", "6c", 0, 0, 0.3331], ["Ru", "6c", 0, 0, 0.0996], ["Zn", "9d", 0.5, 0, 0.5], ["Zn", "18f", 0.2865, 0, 0], ["Zn", "18h", 0.1665, 0.8335, 0.4844]], "relaxed_in": "r²SCAN", "starting_structure": "a calculated one from the Alexandria database"}, "ground_state": {"method": "r²SCAN", "program": "dft", "energy_above_hull_meV_per_atom": 21, "magnetic_order": "none"}, "notes_on_the_results": {"notes": ["The free electrons' plasma energy is 2.74 eV (2.5 across c and 3.2 along c). The plasmon is given for light polarised along c, where the crystal conducts best. With the transitions between bands, the lowest plasmon lies at 14.09 eV, where that polarisation's ε₁ rises through zero and ε₂, with the free electrons' part, is 0.76.", "For light polarised along c, the ε₂ of the transitions between bands is already over 1 at 0.3 eV, the lowest energy that is looked at, so no onset is given. A clear window, in which it stays under 1 just above the plasmon, is looked for only where the plasmon lies under 5 eV.", "The absorption of a small sphere of it in water has no strong, clear peak between 0.5 and 5 eV, but rises to 59 μm² per μm³ by 5 eV. The sphere's plasmon needs ε₁ near −3.5 and a small ε₂.", "From 0.3 eV, the lowest energy that is looked at, to 0.69 eV, ε₁ is negative for one polarisation and positive for another. But to count as hyperbolic it has to be larger in size than ε₂ in both, and no such range is 0.05 eV wide. Within that stretch it comes nearest at 0.42 eV, where ε is 19 + 123i across c and −29 + 186i along c."]}, "run_times": {"this_property": ["r²SCAN single point with independent-particle optics (19 atoms, 200 k-points, 228 bands, k·p interpolation between the k-points): 3.0 min on 4 vCPUs (Intel Xeon)."]}}